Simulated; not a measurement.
{"material": "amorphous Ta₇₁Hf₁₇Zr₁₂ oxide", "family": "amorphous high-κ oxides", "design": {"base": "Ta", "second": "Zr", "second_percent": 12, "third": "Hf", "third_percent": 17, "fourth": null, "fourth_percent": 0, "nitrogen": 0}, "nominal_atomic_percent": {"Hf": 5.07, "O": 70.19, "Ta": 21.16, "Zr": 3.58}, "method": "One cell of this glass, which learned potentials quenched from the melt and DFT then relaxed. One cell's values scatter about the glass's. Springs kept the hot anions from pairing. So fast a quench leaves more disorder than a real glass has, and the composition may really crystallise or unmix. VASP then calculated the cells in r²SCAN+rVV10 at one k-point, without spin. A cell counts as relaxed if no force is over 0.15 eV/Å. A learned potential proposes how the ions follow a strain or a field, and directions in which it slides are pinned. That can leave one cell's modulus a fifth too high. The moduli are Voigt's averages, an upper bound. Neighbours are counted within 1.32 times the cation's usual distance to its three nearest anions, and their means are over the cations. The mean bond length averages each kind of bond's median. The formation energy is from the elements' crystals and molecules, whose runs had their own cutoff and k-meshes, with no correction. The electrons' responses are plain r²SCAN's. The spectrum is of independent electrons on a finer mesh, with the empty bands raised by HSE06's shift. Tauc's line is fitted where α is 30,000 to 200,000 per cm, and no gap is given where it ends well below the cells' lowest transitions. The index is at 633 nm, from ε∞ in a finite field, with that spectrum's dispersion.", "check_against_measurements": {"summary": "Against measurements on dense films and bulk glasses of oxides and oxynitrides, this method's mean error, and its root-mean-square error in a change, were: density 1% low and 5% (45 cases); Young's modulus 18% low and 21% (29 cases); index 1% high and 3% (34 cases); dielectric constant κ 3% low and 37% (76 cases); Tauc gap 13% low and 23% (31 cases, and 1 with no value). Over amorphous materials of all sorts, they were 1% high and 2% for 50 bond lengths, and 1% high and 13% for 53 coordination numbers. No formation energy or thermal conductivity was compared.", "properties": {"density": {"bar": "met", "least_change_taken_as_resolved": "12%"}, "Young's modulus": {"bar": "missed, with an error in a change of 21% (23% among films), against a bar of 11% and 64% for predicting no change", "least_change_taken_as_resolved": "26%"}, "refractive index": {"bar": "missed, with an error in a change of 4.1% among films, against a bar of 3.5% and 19% for predicting no change", "least_change_taken_as_resolved": "7%"}, "dielectric constant κ": {"bar": "missed, with an error in a change of 37% (45% among films), against a bar of 15% and 90% for predicting no change", "least_change_taken_as_resolved": "57%"}, "Tauc gap": {"bar": "missed, with an error in a change of 23%, against a bar of 9% and 39% for predicting no change", "least_change_taken_as_resolved": "26%"}, "mean bond length": {"bar": "missed, with an error in a change of 2.7% among films, against a bar of 2% and 22% for predicting no change", "least_change_taken_as_resolved": "4%"}, "mean coordination number": {"bar": "missed, with an error in a change of 13% (15% among films), against a bar of 10% and 69% for predicting no change", "least_change_taken_as_resolved": "17%"}}}, "atoms_in_the_cell": {"Hf": 5, "O": 71, "Ta": 22, "Zr": 3}, "density_g_per_cm3": 8.008, "youngs_modulus_gpa": 104.628, "mean_coordination": 5.9, "mean_bond_length_angstrom": 2.005, "formation_energy_ev_per_atom": -3.184, "static_dielectric_constant": 22.161, "refractive_index": 2.16, "tauc_gap_ev": 4.653, "bulk_modulus_gpa": 97.304, "shear_modulus_gpa": 39.608, "electronic_dielectric_constant": 4.479, "hse06_gap_between_levels_at_gamma_ev": 4.815, "failures": [], "structure_from_the_learned_potential": {"cubic_cell_side_angstrom": 10.974, "positions_angstrom": {"Hf": [[10.179, 2.415, 7.908], [7.032, 9.552, 9.697], [1.408, 0.189, 6.526], [6.216, 2.005, 7.641], [3.592, 5.21, 7.345]], "O": [[1.828, 10.81, 0.973], [4.912, 6.475, 0.062], [5.261, 7.707, 3.838], [5.381, 5.406, 8.607], [2.752, 10.255, 7.705], [7.918, 6.225, 9.139], [9.811, 3.332, 6.015], [9.039, 6.656, 2.307], [10.575, 1.114, 1.464], [6.021, 8.17, 8.44], [0.94, 2.222, 6.84], [8.015, 2.829, 3.616], [5.386, 9.093, 1.165], [8.381, 2.346, 0.931], [3.793, 10.816, 2.489], [7.147, 4.852, 0.347], [4.021, 3.876, 0.747], [8.973, 10.019, 5.948], [5.038, 6.342, 6.354], [6.625, 5.03, 4.473], [1.086, 6.001, 2.293], [0.494, 5.097, 4.951], [2.656, 6.726, 5.813], [8.425, 8.667, 3.791], [10.849, 7.565, 4.414], [3.484, 3.792, 9.094], [7.178, 2.233, 5.848], [2.558, 8.723, 9.89], [4.09, 1.306, 0.075], [2.129, 5.852, 10.921], [7.19, 7.652, 6.015], [10.07, 1.815, 9.97], [8.698, 10.755, 9.65], [6.755, 0.3, 10.909], [2.769, 9.1, 4.374], [9.774, 5.883, 10.911], [3.501, 7.134, 8.385], [6.316, 2.651, 9.643], [6.558, 10.614, 5.011], [8.981, 5.594, 4.602], [7.546, 4.864, 6.995], [10.687, 0.27, 7.779], [4.927, 10.037, 9.815], [2.74, 3.911, 5.941], [3.805, 5.819, 2.495], [2.107, 3.676, 3.39], [0.482, 8.814, 7.171], [6.63, 6.785, 2.012], [4.579, 1.102, 6.777], [0.34, 10.484, 5.088], [6.708, 10.824, 7.809], [10.941, 7.52, 9.345], [10.312, 4.177, 8.775], [1.593, 3.228, 0.685], [0.025, 9.912, 10.157], [8.229, 2.078, 8.248], [6.269, 0.728, 2.334], [1.684, 1.451, 9.619], [5.177, 2.188, 4.142], [10.953, 2.139, 3.934], [9.892, 6.469, 7.117], [7.82, 8.197, 10.92], [1.517, 5.805, 7.975], [2.935, 8.236, 1.755], [10.135, 4.143, 2.5], [5.01, 3.544, 6.858], [2.398, 1.449, 5.122], [8.847, 0.476, 3.501], [0.245, 9.566, 2.705], [4.68, 9.05, 6.539], [8.477, 8.821, 8.174]], "Ta": [[0.93, 3.22, 5.098], [1.865, 6.982, 9.544], [9.78, 5.925, 8.92], [6.577, 6.475, 7.574], [9.843, 9.879, 4.017], [6.881, 1.234, 4.021], [7.99, 4.078, 5.348], [10.523, 5.968, 3.34], [2.914, 2.65, 10.464], [7.278, 9.583, 6.458], [8.12, 6.458, 0.572], [4.01, 2.398, 5.584], [5.066, 10.943, 1.063], [4.017, 7.937, 5.23], [4.764, 7.286, 1.691], [2.416, 4.673, 1.864], [10.223, 9.512, 8.465], [8.084, 1.572, 10.22], [9.601, 2.37, 2.508], [3.939, 9.08, 8.553], [0.491, 0.592, 10.872], [2.207, 9.696, 2.541]], "Zr": [[7.382, 6.88, 3.903], [5.451, 4.511, 10.419], [0.61, 6.956, 6.207]]}}, "structure_relaxed_by_dft": {"cubic_cell_side_angstrom": 10.922, "positions_angstrom": {"Hf": [[10.14, 2.324, 7.844], [6.986, 9.506, 9.631], [1.369, 0.077, 6.478], [6.19, 1.981, 7.589], [3.678, 5.149, 7.292]], "O": [[1.84, 10.824, 1.065], [4.853, 6.432, 0.05], [5.231, 7.653, 3.805], [5.444, 5.381, 8.558], [2.758, 10.145, 7.66], [8.001, 6.222, 9.099], [9.792, 3.3, 5.952], [9.033, 6.664, 2.253], [10.451, 1.074, 1.457], [5.928, 8.08, 8.478], [0.938, 2.144, 6.776], [7.953, 2.846, 3.574], [5.373, 9.024, 1.116], [8.321, 2.384, 0.909], [3.816, 10.714, 2.508], [7.165, 4.834, 0.317], [3.995, 3.862, 0.75], [8.952, 10.014, 5.854], [5.058, 6.315, 6.338], [6.54, 4.997, 4.458], [1.125, 6.002, 2.335], [0.485, 5.114, 4.946], [2.62, 6.638, 5.906], [8.283, 8.653, 3.762], [10.708, 7.593, 4.398], [3.465, 3.869, 9.038], [7.159, 2.2, 5.796], [2.601, 8.711, 9.937], [4.072, 1.318, 0.052], [2.095, 5.804, 0.015], [7.173, 7.603, 5.994], [10.025, 1.8, 9.913], [8.687, 10.663, 9.572], [6.757, 0.276, 10.854], [2.719, 8.983, 4.436], [9.839, 5.828, 10.814], [3.393, 7.021, 8.397], [6.292, 2.634, 9.585], [6.482, 10.566, 4.945], [8.909, 5.57, 4.556], [7.52, 4.789, 6.98], [10.627, 0.239, 7.728], [4.893, 10.045, 9.766], [2.687, 3.862, 5.975], [3.805, 5.764, 2.51], [2.103, 3.65, 3.426], [0.48, 8.85, 7.118], [6.618, 6.732, 1.947], [4.538, 1.091, 6.762], [0.36, 10.435, 4.928], [6.674, 10.755, 7.74], [10.835, 7.668, 9.385], [10.303, 4.092, 8.68], [1.566, 3.139, 0.708], [0.097, 9.985, 10.131], [8.189, 2.03, 8.187], [6.225, 0.761, 2.264], [1.706, 1.493, 9.503], [5.126, 2.191, 4.105], [10.908, 2.112, 3.881], [9.745, 6.536, 7.063], [7.839, 8.18, 10.855], [1.154, 5.919, 8.107], [2.924, 8.208, 1.796], [10.096, 4.154, 2.485], [5.003, 3.523, 6.805], [2.383, 1.348, 5.081], [8.776, 0.488, 3.447], [0.205, 9.454, 2.583], [4.69, 8.963, 6.522], [8.379, 8.776, 8.087]], "Ta": [[0.872, 3.207, 5.095], [1.824, 7.016, 9.618], [9.946, 5.876, 8.837], [6.701, 6.454, 7.598], [9.788, 9.8, 3.919], [6.821, 1.232, 3.966], [7.922, 4.051, 5.296], [10.472, 5.95, 3.325], [2.909, 2.677, 10.388], [7.271, 9.541, 6.365], [8.16, 6.432, 0.502], [3.939, 2.353, 5.544], [5.023, 10.883, 1.024], [4.02, 7.81, 5.257], [4.75, 7.25, 1.695], [2.404, 4.636, 1.881], [10.134, 9.459, 8.52], [8.05, 1.568, 10.167], [9.538, 2.366, 2.494], [3.944, 8.996, 8.533], [0.56, 0.687, 10.865], [2.189, 9.652, 2.619]], "Zr": [[7.33, 6.845, 3.849], [5.45, 4.509, 10.379], [0.559, 7.0, 6.187]]}}, "run_times": ["melt and quench on the learned potential PET-MAD-S 1.6 (with VASP's single points, to correct its pressure), 6 runs (97 to 104 atoms): 3,038 to 7,192 s each on 4 vCPUs (AMD EPYC, Intel Xeon).", "r²SCAN+rVV10 relaxation in VASP, 6 runs (97 to 104 atoms): 301 to 850 s each on 16 vCPUs (AMD EPYC, Intel Xeon).", "r²SCAN response to a field in VASP, 4 runs (97 to 104 atoms): 1,135 to 2,015 s each on 16 vCPUs (AMD EPYC, Intel Xeon).", "r²SCAN+rVV10 force constants in VASP, 4 runs (97 to 104 atoms): 479 to 1,163 s each on 16 vCPUs (AMD EPYC, Intel Xeon).", "r²SCAN+rVV10 elastic constants in VASP, 6 runs (97 to 104 atoms): 970 to 2,583 s each on 16 vCPUs (AMD EPYC, Intel Xeon).", "HSE06 levels in VASP, 4 runs (97 to 104 atoms): 310 to 624 s each on 16 vCPUs (AMD EPYC).", "r²SCAN optical spectrum in VASP, 4 runs (97 to 104 atoms): 730 to 1,381 s each on 16 vCPUs (AMD EPYC)."]}